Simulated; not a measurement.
{"formula": "Fe2Co5", "space_group": "C2/m", "property": "orbital make-up of the electronic states", "method": {"name": "r²SCAN, with Löwdin's projections of the states", "program": "our DFT code", "known_error": "In our tests on 61 crystals, our DFT code and VASP agreed within 0.05 eV on a centre and 1 point on a share nine times in ten, but another choice of orbitals often changes a share by 10 to 60% of itself, and typically moves a centre by 0.1 eV, or by 0.3 for an early metal's d and 0.7 for a metal's p."}, "notes": ["Our DFT code projects the states on free atoms' orbitals, made orthogonal by Löwdin's method, and our own script averages over energy, so counts and shares are approximate.", "A shell's centre is the mean energy of the middle 80% of its filled states, over all its element's atoms, and its marks are the means around their 10% and 90% points. Its count includes its share of the bonds, so a formally empty shell has one too.", "Energies are from the Fermi level, and states are counted down to −12 eV. A shell may have gaps between its marks, so its centre is a mean and needn't be a level. Weight in a distant band can pull a mark far out, and the centre too.", "Densities of states are of both spins, and are converged to about 5%, except beside narrow peaks and in dips. Those at the Fermi level are averaged over about 0.1 eV, so beside a steep edge they take in its tail.", "The rest of the states lies in shells that aren't named, such as most elements' outer s, or in no orbital, as between the atoms. Most metals' empty p shells aren't projected on, so their neighbours' counts and shares take in part of that weight.", "The remaining notes are on the crystal's structure and ground state.", "r²SCAN puts the magnetic metals Cr, Fe and Co too low in energy beside many of their compounds, so one that has been made can seem unstable, most of all where that element is among its competing phases.", "r²SCAN can give a metal moments that are too large, or that the real one lacks, and can choose the wrong order."], "structure": {"cell": {"a": 8.935, "b": 2.814, "c": 6.312, "beta": 98.29}, "sites": [["Fe", "4i", 0.4287, 0, 0.2866], ["Co", "2a", 0, 0, 0], ["Co", "4i", 0.1421, 0, 0.4279], ["Co", "4i", 0.2846, 0, 0.8584]], "relaxed_in": "r²SCAN", "starting_structure": "a calculated one from the Alexandria database"}, "values": {"filled_shells": {"Fe 3d": {"electrons_per_atom": 6.7, "centre_eV": -3.36, "lower_mark_eV": -5.4, "upper_mark_eV": -1.6}, "Co 3d": {"electrons_per_atom": 7.7, "centre_eV": -3.13, "lower_mark_eV": -5.2, "upper_mark_eV": -1.4}}, "states_at_the_fermi_level_per_eV_per_atom": 0.7, "mean_states_per_eV_per_atom_in_ranges_from_the_fermi_level": {"−1.5 to 0 eV": 0.49, "−0.3 to 0 eV": 0.62, "0 to 0.3 eV": 0.78, "0 to 1.5 eV": 1.17}, "shares_at_the_fermi_level_percent": {"Co 3d": 72, "Fe 3d": 15, "the rest": 14}, "states_at_the_fermi_level_per_eV_per_atom_of_its_element": {"Fe 3d": 0.36, "Co 3d": 0.7}}, "ground_state": {"method": "r²SCAN", "program": "our DFT code", "energy_above_hull_meV_per_atom": 11, "magnetic_order": "ferromagnetic"}, "notes_on_the_results": {"notes": ["Within 1.5 eV of the Fermi level the density of states, per eV and atom and averaged over about 0.1 eV, is highest (1.78) at +1.35 eV. Within 1.5 eV of the Fermi level it is lowest (0.34) at −0.90 eV."]}, "run_times": {"this_property": ["Our DFT code, r²SCAN single point with density of states (7 atoms, 1,014 k-points, 6,336-point k-mesh for the density of states, spin-polarised): 1.7 min on 16 vCPUs (AMD EPYC)."]}}